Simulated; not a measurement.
{"material": "amorphous SiO₂/largely crystalline HfO₂ with an oxide layer of 75% Be and 25% Mg", "family": "dipole layers between amorphous silica and largely crystalline hafnia", "design": {"dopant": "Be", "codopant": "Mg", "share": 25}, "added_cations_1e14_per_cm2": {"Be": 5.44, "Mg": 1.81}, "method": "Learned potentials made this structure. NEP89 quenched the two films, and PET-MAD relaxed them, and then, with every mass set to 25 u, melted the middle of the stack at 5000 K, held it at 3200 K for 4.5 ps, cooled it to 1400 K in 9 ps and then to 100 K, and relaxed it. r²SCAN at 500 eV (PAW, Γ point, dipole correction) then relaxed it for up to 12 steps, towards 0.12 eV/Å. Atoms tagged 0 stayed where the potentials put them, and those tagged 2 moved as one body. The undoped stacks' and crystalline oxides' values were calculated beforehand in the DFT code, with the same PAW files. A threshold shift is the vacuum step of a blank, which is the same stack with a layer of HfO₂, less this stack's.", "check_against_measurements": "This method missed its check: for six elements, differences between mean shifts were 0.32 V off, where 0.25 was allowed and predicting no change gives 0.44. That supports a large change's direction, and not its size. The other quantities are unchecked. No measured shift was compared for Be.", "limits": "There is no silicon channel, gate metal or fixed charge, and the layer was put at the interface by hand. The potentials have no explicit long-range electrostatics. PET-MAD's energies favour large dipoles more than r²SCAN's do, so it probably exaggerates differences between layers. The slab's free faces can set its gap. The melt's height is fixed by an assumed volume for each oxide, which the added thickness mostly repeats.", "note": "This is one small glass. Its step scatters from glass to glass by 0.6 to 1.2 V, depending on the layer, so only the mean of many is a prediction. A state's shares are as the DFT code divides it among the atoms, and another division would give other shares.", "zero_of_the_shifts": "The blank only adds HfO₂ to HfO₂, which should shift nothing, yet its vacuum step lies 0.26 ± 0.05 V from that of the stack with no layer, for an unknown cause. So the zero of these shifts is unsure by about that much, and those from the blank were mostly more negative than the measured ones.", "threshold_shift_of_all_cells_V": {"mean": 0.016, "standard_error": 0.08, "cells": 127, "mean_from_the_stack_with_no_layer": 0.277}, "r2SCAN": {"vacuum_step_hafnia_less_silica_eV": 1.22, "slab_gap_eV": 2.028, "highest_filled_state_shares": {"O": 0.91, "Si": 0.0, "Hf": 0.07, "Be": 0.01, "Mg": 0.01}, "lowest_empty_state_shares": {"O": 0.62, "Si": 0.19, "Hf": 0.0, "Be": 0.0, "Mg": 0.18}, "threshold_shift_V": -2.713, "largest_force_left_eV_per_angstrom": 0.598, "dopants": {"Be": {"effective_coordination_number": 3.18, "oxygen_bond_angstrom": 1.571, "share_of_its_oxygens_on_Si": 0.07, "share_of_its_oxygens_on_Hf": 1.0}, "Mg": {"effective_coordination_number": 3.75, "oxygen_bond_angstrom": 2.006, "share_of_its_oxygens_on_Si": 0.38, "share_of_its_oxygens_on_Hf": 0.62}}, "Si_O_Si_bridges": 45, "oxygens_on_one_Si": 6, "O_O_bonds": 0}, "HSE06_on_that_structure": {"vacuum_step_hafnia_less_silica_eV": 1.171, "slab_gap_eV": 2.972}, "structure_from_the_learned_potentials": {"cell_angstrom": [10.5, 10.5, 28.0], "elements": "O Si Si O O Si Si O O Si O O Si O O O O O Si O O O O O O O O O Si O O Si O O O Si Si O O O Si O O O Si O O Si O O Si Si Si O Si O O O O Si O O Si Si Si O Si Si O O O O Hf Hf O Hf Hf O O O Hf Hf O O O O O O O O O O Hf O O O Hf Hf Hf O O O O O O Hf O Hf O O O O O O O O O Hf Hf Hf O O O Hf O O O Hf O O Hf Hf Hf O O Hf O O Hf O O Hf O Hf Be Be O O O O Be Mg Be O Be Mg O O O Be", "tags": "1000101111101001001100001010101011101111000010000101110001101010001001101211121122121222121222211212211122211212112222212111111212112122221111221111111111111111", "positions_angstrom": [[10.237, 0.059, 10.037], [2.773, 7.508, 6.224], [5.548, 6.995, 7.029], [3.584, 1.217, 7.97], [1.929, 1.643, 10.42], [3.217, 6.475, 8.735], [10.047, 4.937, 10.761], [4.535, 3.478, 12.815], [4.163, 0.299, 10.178], [4.473, 10.168, 11.737], [8.578, 2.242, 9.554], [2.497, 7.604, 7.824], [1.16, 2.36, 11.718], [8.548, 8.969, 6.067], [0.393, 4.509, 6.803], [0.121, 9.041, 12.222], [6.854, 7.806, 7.541], [10.115, 5.268, 9.166], [3.298, 1.604, 9.603], [4.444, 8.573, 11.498], [9.142, 8.653, 8.637], [6.147, 5.694, 6.267], [2.276, 0.732, 5.837], [8.913, 0.657, 7.604], [0.604, 3.772, 11.153], [10.33, 0.14, 5.459], [0.029, 1.285, 12.191], [8.212, 4.478, 7.51], [9.966, 10.388, 11.619], [4.796, 1.503, 5.687], [8.576, 4.319, 11.115], [2.027, 4.667, 6.757], [3.134, 6.582, 10.306], [8.429, 10.097, 11.917], [3.902, 3.06, 9.797], [0.05, 9.358, 9.057], [5.337, 3.795, 9.735], [3.448, 0.272, 12.771], [5.882, 0.295, 12.162], [2.108, 7.556, 12.328], [6.69, 4.342, 6.968], [7.545, 0.778, 5.343], [4.416, 7.71, 6.072], [2.776, 3.269, 6.347], [7.383, 0.52, 12.721], [5.593, 3.934, 8.11], [2.401, 5.958, 5.789], [9.656, 5.201, 7.619], [9.346, 6.672, 7.008], [7.832, 2.051, 12.321], [8.824, 0.057, 6.072], [5.273, 4.865, 12.454], [0.741, 7.745, 11.478], [0.891, 8.242, 9.921], [1.202, 10.078, 6.164], [2.55, 5.073, 8.245], [4.798, 6.534, 8.389], [10.384, 6.349, 11.52], [5.423, 5.014, 10.773], [6.364, 1.635, 6.1], [6.368, 2.747, 10.361], [6.475, 1.238, 7.682], [7.891, 2.862, 10.921], [3.366, 1.736, 6.454], [7.773, 1.135, 8.666], [0.888, 9.844, 7.755], [3.566, 7.205, 11.747], [8.456, 7.984, 7.332], [6.737, 3.186, 5.855], [4.343, 6.195, 12.703], [7.15, 10.473, 9.559], [1.851, 8.677, 5.571], [2.716, 0.569, 17.122], [4.519, 2.262, 22.231], [3.036, 7.447, 18.362], [7.972, 3.983, 18.282], [1.195, 8.554, 18.529], [2.768, 1.114, 22.655], [0.511, 6.897, 17.848], [0.019, 8.037, 14.859], [2.766, 10.179, 21.128], [6.271, 10.178, 21.126], [1.024, 1.602, 17.531], [4.518, 3.515, 20.649], [9.811, 5.252, 14.709], [6.271, 8.805, 22.596], [9.769, 8.804, 22.607], [8.029, 8.767, 20.644], [0.079, 2.62, 15.114], [2.766, 6.366, 22.656], [6.257, 4.864, 19.051], [4.519, 0.79, 20.84], [9.766, 4.924, 21.132], [8.018, 6.043, 20.836], [6.269, 1.113, 22.654], [7.496, 0.002, 14.221], [7.909, 9.259, 18.433], [4.518, 7.512, 22.228], [0.793, 3.33, 18.589], [1.01, 8.766, 20.644], [8.021, 3.517, 20.647], [10.05, 10.364, 15.505], [5.383, 1.57, 15.173], [8.495, 3.467, 16.173], [1.017, 0.794, 20.839], [2.765, 4.926, 21.134], [4.517, 6.04, 20.841], [9.527, 1.595, 16.555], [8.464, 5.78, 17.38], [6.27, 3.554, 22.602], [6.176, 10.227, 18.973], [8.02, 0.793, 20.836], [9.85, 9.632, 18.91], [2.591, 4.417, 19.008], [1.017, 3.515, 20.652], [2.764, 8.806, 22.596], [6.268, 6.365, 22.655], [8.02, 2.26, 22.23], [6.268, 4.927, 21.131], [3.987, 1.889, 13.866], [4.519, 8.765, 20.644], [6.398, 2.765, 17.762], [1.621, 9.364, 16.697], [7.691, 5.276, 14.913], [3.938, 4.824, 16.854], [7.841, 0.386, 17.037], [9.856, 4.781, 19.094], [8.02, 7.512, 22.227], [2.558, 1.507, 15.247], [9.764, 3.552, 22.606], [5.865, 1.017, 17.018], [4.622, 8.612, 18.515], [1.015, 7.513, 22.228], [4.506, 9.891, 16.918], [9.765, 6.361, 22.656], [9.768, 10.174, 21.13], [9.768, 1.109, 22.657], [1.016, 6.041, 20.84], [4.592, 3.847, 18.307], [8.145, 8.263, 16.713], [1.978, 2.593, 13.086], [8.608, 8.969, 14.97], [2.768, 3.555, 22.607], [1.017, 2.26, 22.234], [7.22, 6.841, 17.162], [0.612, 9.225, 15.583], [6.413, 7.713, 18.328], [4.044, 1.899, 17.809], [8.341, 7.142, 14.144], [6.649, 4.897, 13.259], [9.853, 6.731, 14.446], [5.471, 10.344, 8.788], [10.025, 5.727, 17.748], [9.375, 2.414, 18.409], [1.371, 2.202, 14.513], [2.337, 5.779, 17.473], [0.572, 4.518, 16.954], [2.771, 10.014, 18.991], [6.451, 6.188, 15.992], [10.2, 4.078, 15.636]]}, "structure_after_r2SCAN": {"cell_angstrom": [10.5, 10.5, 28.0], "elements": "O Si Si O O Si Si O O Si O O Si O O O O O Si O O O O O O O O O Si O O Si O O O Si Si O O O Si O O O Si O O Si O O Si Si Si O Si O O O O Si O O Si Si Si O Si Si O O O O Hf Hf O Hf Hf O O O Hf Hf O O O O O O O O O O Hf O O O Hf Hf Hf O O O O O O Hf O Hf O O O O O O O O O Hf Hf Hf O O O Hf O O O Hf O O Hf Hf Hf O O Hf O O Hf O O Hf O Hf Be Be O O O O Be Mg Be O Be Mg O O O Be", "tags": "1000101111101001001100001010101011101111000010000101110001101010001001101211121122121222121222211212211122211212112222212111111212112122221111221111111111111111", "positions_angstrom": [[10.155, 0.032, 10.067], [2.773, 7.508, 6.224], [5.548, 6.995, 7.029], [3.584, 1.217, 7.97], [1.687, 1.902, 10.352], [3.217, 6.475, 8.735], [9.726, 5.022, 10.723], [4.407, 3.658, 12.778], [3.796, 0.425, 10.286], [4.201, 10.312, 11.84], [8.49, 2.342, 9.481], [2.497, 7.604, 7.824], [0.919, 2.498, 11.721], [8.548, 8.969, 6.067], [0.393, 4.509, 6.803], [0.035, 9.045, 12.198], [6.854, 7.806, 7.541], [10.115, 5.268, 9.166], [3.075, 1.722, 9.576], [3.904, 8.751, 11.666], [9.142, 8.653, 8.637], [6.147, 5.694, 6.267], [2.276, 0.732, 5.837], [8.913, 0.657, 7.604], [0.158, 3.824, 11.231], [10.33, 0.14, 5.459], [-0.054, 1.297, 12.221], [8.212, 4.478, 7.51], [9.862, 10.404, 11.667], [4.796, 1.503, 5.687], [8.201, 4.463, 10.905], [2.027, 4.667, 6.757], [3.11, 6.648, 10.289], [8.355, 10.186, 12.145], [3.753, 3.154, 9.722], [0.05, 9.358, 9.057], [5.218, 3.822, 9.708], [3.485, 0.605, 12.993], [5.787, 0.12, 11.696], [1.79, 7.237, 12.332], [6.69, 4.342, 6.968], [7.545, 0.778, 5.343], [4.416, 7.71, 6.072], [2.776, 3.269, 6.347], [7.104, 0.621, 12.549], [5.593, 3.934, 8.11], [2.401, 5.958, 5.789], [9.656, 5.201, 7.619], [9.346, 6.672, 7.008], [7.636, 2.124, 12.166], [8.824, 0.057, 6.072], [5.207, 5.017, 12.461], [0.514, 7.705, 11.454], [0.853, 8.224, 9.926], [1.202, 10.078, 6.164], [2.55, 5.073, 8.245], [4.798, 6.534, 8.389], [9.966, 6.458, 11.432], [5.41, 5.009, 10.763], [6.364, 1.635, 6.1], [6.169, 2.63, 10.23], [6.475, 1.238, 7.682], [7.689, 2.931, 10.785], [3.366, 1.736, 6.454], [7.773, 1.135, 8.666], [0.888, 9.844, 7.755], [3.308, 7.242, 11.787], [8.456, 7.984, 7.332], [6.737, 3.186, 5.855], [4.252, 6.325, 12.659], [7.265, 10.48, 9.6], [1.851, 8.677, 5.571], [2.144, 1.363, 17.284], [3.921, 3.119, 22.313], [2.435, 8.266, 18.446], [7.382, 4.767, 18.4], [0.584, 9.35, 18.626], [2.17, 1.971, 22.737], [-0.116, 7.717, 17.906], [-0.478, 8.85, 14.943], [2.167, 11.036, 21.21], [5.673, 11.035, 21.208], [0.478, 2.47, 17.588], [3.92, 4.372, 20.731], [9.493, 6.015, 14.759], [5.672, 9.662, 22.678], [9.17, 9.661, 22.689], [7.431, 9.624, 20.726], [-0.254, 3.413, 15.122], [2.168, 7.223, 22.738], [5.684, 5.71, 19.118], [3.92, 1.647, 20.922], [9.168, 5.781, 21.214], [7.42, 6.9, 20.918], [5.671, 1.97, 22.736], [6.823, 0.389, 14.07], [7.347, 10.033, 18.498], [3.92, 8.37, 22.31], [0.224, 4.154, 18.691], [0.412, 9.624, 20.726], [7.422, 4.374, 20.729], [9.419, 11.178, 15.507], [5.01, 2.212, 15.354], [7.855, 4.107, 16.183], [0.419, 1.651, 20.921], [2.167, 5.783, 21.216], [3.919, 6.897, 20.923], [8.971, 2.442, 16.588], [7.91, 6.473, 17.324], [5.672, 4.412, 22.684], [5.606, 11.008, 19.058], [7.422, 1.65, 20.918], [9.26, 10.439, 18.98], [2.01, 5.263, 19.097], [0.419, 4.372, 20.734], [2.166, 9.663, 22.678], [5.67, 7.222, 22.737], [7.422, 3.117, 22.312], [5.67, 5.784, 21.213], [3.664, 2.298, 14.028], [3.921, 9.622, 20.726], [5.827, 3.549, 17.949], [0.969, 10.213, 16.827], [7.323, 5.919, 15.069], [3.373, 5.62, 16.941], [7.297, 1.158, 17.133], [9.276, 5.607, 19.147], [7.422, 8.37, 22.309], [2.129, 2.111, 15.323], [9.166, 4.409, 22.688], [5.32, 1.782, 17.27], [4.039, 9.389, 18.618], [0.417, 8.37, 22.311], [3.912, 10.687, 17.054], [9.167, 7.218, 22.739], [9.17, 11.032, 21.212], [9.17, 1.966, 22.739], [0.418, 6.898, 20.923], [4.005, 4.664, 18.42], [7.614, 8.983, 16.812], [1.702, 2.912, 13.056], [8.067, 9.636, 15.056], [2.17, 4.412, 22.689], [0.419, 3.117, 22.316], [6.617, 7.594, 17.149], [0.016, 10.084, 15.67], [5.801, 8.488, 18.324], [3.467, 2.714, 17.937], [7.904, 7.813, 14.224], [6.519, 5.19, 13.333], [9.415, 7.503, 14.535], [5.46, 10.717, 9.279], [9.462, 6.501, 17.779], [8.81, 3.224, 18.459], [0.988, 2.804, 14.545], [1.78, 6.6, 17.549], [0.091, 5.33, 17.02], [2.162, 10.826, 19.095], [5.944, 6.886, 15.935], [10.09, 4.902, 15.588]]}, "run_times": ["melt and quench of 2 cells with the learned potential PET-MAD, 64 runs (160 atoms): 1,995 to 9,053 s each on 4 vCPUs (AMD EPYC, Intel Xeon).", "r²SCAN relaxation, 128 runs (160 atoms): 138 to 1,126 s each on 16 vCPUs (AMD EPYC, Intel Xeon).", "HSE06 single point, 4 runs (160 atoms): 583 to 738 s each on 16 vCPUs (Intel Xeon)."]}